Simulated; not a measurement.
{"formula": "CuInSeS", "space_group": "Cc", "property": "elastic stiffness", "method": {"name": "r²SCAN, from the stresses under strains of about 1% with the atoms relaxed, at 0 K", "program": "dft", "known_error": "In our tests of r²SCAN on semiconductors and insulators without moments, the bulk modulus was typically 6% from the measured one (167 crystals), and the shear modulus 4%, mostly too high (57)."}, "notes": ["The constants are the independent ones, in Voigt's notation, with x along a and y in the plane of a and b.", "The first three moduli are a polycrystal's, as Hill's means of Reuss's and Voigt's bounds, and they give the sound speeds and the Debye temperature. The hydrostatic bulk modulus is a single crystal's, in the limit of zero pressure. The minimum conductivity is Cahill's estimate of what vibrations alone would carry in the same solid fully disordered, at high temperature, and isn't the crystal's.", "An elastically stable crystal can still have unstable vibrations.", "The remaining notes are on the crystal's structure and ground state.", "r²SCAN puts Cu's and Ag's filled d levels too high, so such a compound's gap is typically 0.6 to 1.1 eV too narrow, and can close."], "structure": {"cell": {"a": 8.006, "b": 8.007, "c": 6.958, "beta": 125.06}, "sites": [["Cu", "4a", 0, 0.1088, 0], ["In", "4a", 0.0193, 0.3709, 0.4992], ["Se", "4a", 0.3713, 0.1419, 0.2489], ["S", "4a", 0.401, 0.3873, 0.7497]], "relaxed_in": "r²SCAN", "starting_structure": "a calculated one from the Open Quantum Materials Database"}, "values": {"bulk_modulus_GPa": 67.0, "shear_modulus_GPa": 25.4, "young_modulus_GPa": 67.6, "poisson_ratio": 0.33, "elastically_stable": true, "elastic_constants_GPa": {"C11": 106, "C12": 36.7, "C13": 57.3, "C22": 106, "C23": 57.4, "C33": 87.8, "C44": 36.8, "C55": 36.9, "C66": 15.1, "C15": 0.2, "C25": -1.4, "C35": -1.4, "C46": -0.6}, "density_g_per_cm3": 5.26, "hydrostatic_bulk_modulus_GPa": 67.0, "bulk_modulus_bounds_GPa": [67.0, 67.0], "shear_modulus_bounds_GPa": [23.1, 27.7], "universal_anisotropy_index": 1.0, "bulk_over_shear_modulus": 2.64, "young_moduli_along_x_y_z_GPa": [68.8, 68.4, 41.7], "linear_compressibilities_along_x_y_z_per_TPa": [5.1, 5.12, 4.72], "longitudinal_sound_speed_km_per_s": 4.38, "transverse_sound_speed_km_per_s": 2.19, "mean_sound_speed_km_per_s": 2.46, "debye_temperature_K": 258, "minimum_lattice_thermal_conductivity_W_per_m_K": 0.61}, "ground_state": {"method": "r²SCAN", "program": "dft", "energy_above_hull_meV_per_atom": 2, "magnetic_order": "none"}, "run_times": {"this_property": ["r²SCAN relaxation in a fixed cell for the elastic constants, 8 runs (8 atoms, 1,440 k-points): from 99 s (3 steps) to 6.9 min (5 steps) on 16 vCPUs (AMD EPYC), summing to 34 min."]}}